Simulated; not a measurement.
{"formula": "K2(H6TeO6)(SeO4)", "space_group": "C2/c", "property": "electric field gradients and quadrupole couplings", "method": {"name": "r²SCAN", "program": "dft", "known_error": "In our tests on 74 crystals, 83 quadrupole couplings of various elements lay typically 10% from the measured ones, and within 25% four times in five, though small ones can be far off."}, "notes": ["The gradients are for atoms at rest. Vzz is the tensor's principal value of largest size. A coupling is the size of eQVzz/h, for the isotope's tabulated quadrupole moment Q (Stone, IAEA, INDC(NDS)-0833, 2021). A site's number counts its element's sites in the structure's order.", "Spin–orbit coupling is left out, which can move the gradients at and beside Te. In our tests it moved some heavy elements' by next to nothing, and Bi's in Bi₂Se₃ by over half.", "Our tests had no ²H. Where water or a CH₃, NH₃ or NH₄ group turns, a measured coupling is an average, and can be far smaller.", "The remaining notes are on the crystal's structure and ground state.", "The gap in r²SCAN is typically 20 to 30% too narrow, by our tests."], "caution": "Some of these results are doubtful; see the notes after them.", "structure": {"cell": {"a": 11.575, "b": 6.424, "c": 13.758, "beta": 106}, "sites": [["K", "8f", 0.1512, 0.196, 0.6395], ["H", "8f", 0.0952, 0.4823, 0.4326], ["H", "8f", 0.1059, 0.0152, 0.8926], ["H", "8f", 0.1616, 0.3007, 0.1399], ["Te", "4c", 0.25, 0.25, 0], ["Se", "4e", 0, 0.2876, 0.25], ["O", "8f", 0.034, 0.4342, 0.1629], ["O", "8f", 0.0982, 0.1114, 0.9473], ["O", "8f", 0.1175, 0.1405, 0.3], ["O", "8f", 0.1713, 0.4834, 0.4873], ["O", "8f", 0.2325, 0.2207, 0.1352]], "relaxed_in": "r²SCAN", "starting_structure": "a measured one from the Crystallography Open Database"}, "values": {"sites": {"K": {"Vzz_1e21_V_per_m2": 0.95, "asymmetry": 0.36, "Vzz_axis": "along c", "isotope": "39K", "quadrupole_coupling_size_MHz": 1.39, "highest_NQR_line_MHz": 0.709}, "H1": {"Vzz_1e21_V_per_m2": 3.15, "asymmetry": 0.1, "isotope": "2H", "quadrupole_coupling_size_MHz": 0.218, "highest_NQR_line_MHz": 0.169}, "H2": {"Vzz_1e21_V_per_m2": 2.88, "asymmetry": 0.17, "isotope": "2H", "quadrupole_coupling_size_MHz": 0.199, "highest_NQR_line_MHz": 0.157}, "H3": {"Vzz_1e21_V_per_m2": 3.31, "asymmetry": 0.12, "isotope": "2H", "quadrupole_coupling_size_MHz": 0.229, "highest_NQR_line_MHz": 0.178}, "Te": {"Vzz_1e21_V_per_m2": -1.86, "asymmetry": 0.94}, "Se": {"Vzz_1e21_V_per_m2": -0.89, "asymmetry": 0.73}, "O1": {"Vzz_1e21_V_per_m2": 16.8, "asymmetry": 0.1, "isotope": "17O", "quadrupole_coupling_size_MHz": 10.4, "highest_NQR_line_MHz": 3.1}, "O2": {"Vzz_1e21_V_per_m2": -12.5, "asymmetry": 0.85, "isotope": "17O", "quadrupole_coupling_size_MHz": 7.76, "highest_NQR_line_MHz": 2.11}, "O3": {"Vzz_1e21_V_per_m2": 17.0, "asymmetry": 0.07, "isotope": "17O", "quadrupole_coupling_size_MHz": 10.5, "highest_NQR_line_MHz": 3.16}, "O4": {"Vzz_1e21_V_per_m2": -12.4, "asymmetry": 0.93, "isotope": "17O", "quadrupole_coupling_size_MHz": 7.69, "highest_NQR_line_MHz": 2.06}, "O5": {"Vzz_1e21_V_per_m2": -12.9, "asymmetry": 0.83, "isotope": "17O", "quadrupole_coupling_size_MHz": 7.96, "highest_NQR_line_MHz": 2.17}}}, "ground_state": {"method": "r²SCAN", "program": "dft", "energy_above_hull_meV_per_atom": 0, "magnetic_order": "none"}, "notes_on_the_results": {"notes": ["Where the asymmetry is near 1, Vzz's sign and axis say little."]}, "run_times": {"this_property": ["r²SCAN single point with electric field gradients (40 atoms, 100 k-points): 13 s on 16 vCPUs (AMD EPYC)."]}}